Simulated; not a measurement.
{"formula": "Hf3FeAl3Si2", "space_group": "P-62m", "property": "orbital make-up of the electronic states", "method": {"name": "r²SCAN, with Löwdin's projections of the states", "program": "our DFT code", "known_error": "In our tests on 61 crystals, our DFT code and VASP agreed within 0.05 eV on a centre and 1 point on a share nine times in ten, but another choice of orbitals often changes a share by 10 to 60% of itself, and typically moves a centre by 0.1 eV, or by 0.3 for an early metal's d and 0.7 for a metal's p."}, "notes": ["Our DFT code projects the states on free atoms' orbitals, made orthogonal by Löwdin's method, and our own script averages over energy, so counts and shares are approximate.", "A shell's centre is the mean energy of the middle 80% of its filled states, over all its element's atoms, and its marks are the means around their 10% and 90% points. Its count includes its share of the bonds, so a formally empty shell has one too.", "Energies are from the Fermi level, and states are counted down to −12 eV, or −17 for Hf 5d, Al 3p and Si 3p. A shell may have gaps between its marks, so its centre is a mean and needn't be a level. Weight in a distant band can pull a mark far out, and the centre too.", "Densities of states are of both spins, and are converged to about 5%, except beside narrow peaks and in dips. Those at the Fermi level are averaged over about 0.1 eV, so beside a steep edge they take in its tail.", "The rest of the states lies in shells that aren't named, such as most elements' outer s, or in no orbital, as between the atoms. Most metals' empty p shells aren't projected on, so their neighbours' counts and shares take in part of that weight.", "These states are calculated without spin–orbit coupling, which would split Hf 5d.", "The remaining notes are on the crystal's structure and ground state.", "r²SCAN puts the magnetic metals Cr, Fe and Co too low in energy beside many of their compounds, so one that has been made can seem unstable, most of all where that element is among its competing phases.", "A non-collinear magnetic order, of which none was calculated, may be lower.", "r²SCAN can give a metal moments that are too large, or that the real one lacks, and can choose the wrong order."], "structure": {"cell": {"a": 6.542, "c": 3.896}, "sites": [["Hf", "3f", 0.4014, 0, 0], ["Fe", "1a", 0, 0, 0], ["Al", "3g", 0.7635, 0, 0.5], ["Si", "2d", "1/3", "2/3", 0.5]], "relaxed_in": "r²SCAN", "starting_structure": "a calculated one from the Alexandria database"}, "values": {"filled_shells": {"Hf 5d": {"electrons_per_atom": 3.2, "centre_eV": -2.94, "lower_mark_eV": -7.1, "upper_mark_eV": -0.6}, "Fe 3d": {"electrons_per_atom": 7.1, "centre_eV": -1.92, "lower_mark_eV": -3.5, "upper_mark_eV": -0.8}, "Al 3p": {"electrons_per_atom": 2.3, "centre_eV": -4.28, "lower_mark_eV": -9.0, "upper_mark_eV": -1.3}, "Si 3p": {"electrons_per_atom": 3.0, "centre_eV": -4.07, "lower_mark_eV": -7.1, "upper_mark_eV": -1.8}}, "states_at_the_fermi_level_per_eV_per_atom": 0.55, "mean_states_per_eV_per_atom_in_ranges_from_the_fermi_level": {"−1.5 to 0 eV": 0.49, "−0.3 to 0 eV": 0.42, "0 to 0.3 eV": 0.62, "0 to 1.5 eV": 0.53}, "shares_at_the_fermi_level_percent": {"Hf 5d": 57, "Fe 3d": 18, "Al 3p": 10, "Si 3p": 4, "the rest": 11}, "states_at_the_fermi_level_per_eV_per_atom_of_its_element": {"Hf 5d": 0.94, "Fe 3d": 0.89, "Al 3p": 0.17, "Si 3p": 0.094}}, "ground_state": {"method": "r²SCAN", "program": "our DFT code", "energy_above_hull_meV_per_atom": 60, "magnetic_order": "antiferromagnetic"}, "notes_on_the_results": {"notes": ["Within 1.5 eV of the Fermi level the density of states, per eV and atom and averaged over about 0.1 eV, is highest (0.94) at −1.20 eV. Within 1.5 eV of the Fermi level it is lowest (0.24) at −0.80 eV."]}, "run_times": {"this_property": ["Our DFT code, r²SCAN single point with density of states (36 atoms, 147 k-points, 720-point k-mesh for the density of states, spin-polarised): 4.6 min on 16 vCPUs (AMD EPYC)."]}}